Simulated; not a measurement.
{"step": "CH2N* → HCN* + H*", "face": "Co(0001)", "about": "Part of a network of reactions for the thermal atomic layer deposition of Co on itself. The slab was cut from the crystal at rev-vdW-DF2's lattice (a = 2.478, c = 4.003 Å), and is 6.0 Å thick, with its lowest 50% of atoms held. It's a magnet in rev-vdW-DF2, with up to 1.7 μB on an atom, and the learned potentials that proposed its structures take no spin. In rev-vdW-DF2's tests of this slab with Cl, CO and an adatom, a finer k-mesh than the energies' moved an energy of adsorption by up to 0.02 eV (1.2%), a wider cell (where the site was the same) by 0.01 eV (0.7%), and more held layers by 0.02 eV (0.9%), where the percentages are of those energies' mean size. r²SCAN+rVV10 makes the clean slab a stronger magnet than rev-vdW-DF2 does (1.80 μB an atom against 1.67), and can stand apart on it: counted from CH₄ and H₂, it puts a C atom 0.67 eV higher, against at most 0.13 on the pure metals without spin.", "method": "Plane-wave PAW DFT in our DFT code. rev-vdW-DF2 made the structures and vibrations, from starts that learned potentials proposed, and r²SCAN+rVV10, optB88-vdW and RPBE are single points on those structures. optB88-vdW is close kin to rev-vdW-DF2, so their agreement shows little, and RPBE has no dispersion, so it binds large fragments too weakly. A star marks what is adsorbed. Each fragment is alone in its cell on a clean face, where a film that grows is crowded and rough. Energies are electronic, with no zero-point energy unless they say so. The slab is Co64, with its lowest 32 atoms held, in a cell of 0.85 nm² by 22.5 Å, with a dipole correction. Its k-mesh is 2×2 shifted for structures and 3×3 shifted for energies, which are extrapolated from a Gaussian smearing of 0.2 eV. Each energy had a search for lower electronic states. rev-vdW-DF2's also tested for a magnet, and the other methods have spin only where it found one. Wavenumbers are with the slab held still, so by the reduced mass the stretch of a bond to one of its atoms is too low, by up to about half where that atom is much the lighter. Reactants and products are each at their lowest found, and apart, from runs that aren't among those timed here. Atoms count as bonded within 1.22 times the sum of their covalent radii plus 0.1 Å, and hollows of different stacking aren't told apart.", "search": "The learned potential PET-MAD began 18 scans and 40 guesses with the bonds half made, and refined the lowest, which it also tried at 24 other places. Another learned potential climbed from 32 copies of the lowest tops. DFT tried 3 of the lowest paths, and a lower one may exist. Moves between sites and conformers are taken to be faster than the step. One calculator jumped between all these structures, which is the likely cause of any warning on its trajectory's energy.", "known_errors": ["Against 15 barriers of small molecules on Ru, Rh, Ir and NiAl, derived from measurements (three are those of functionals that match molecular beams, one of them RPBE), the mean absolute error was 0.41 eV (46% of the mean size) in rev-vdW-DF2, 0.50 (55%) in r²SCAN+rVV10, 0.35 (39%) in optB88-vdW and 0.16 (18%) in RPBE. On average rev-vdW-DF2 put the 7 from the gas 0.56 eV (77%) too low, the 5 splittings on the surface 0.29 eV (31%) too low and the 3 recombinations 0.28 eV (22%) too high. In rev-vdW-DF2, 29 differences between them of over 0.2 eV (0.87 on average) were 58% off, and 86% had the right sign. So rev-vdW-DF2 missed our pass mark (0.2 eV and 25%, with differences under 50% off and 85% right in sign). RPBE met it. Trends between faces are barely tested. No measured case had a halogen, a precursor or a large ligand, or was on Mo or a silicide.", "A random 162 steps were searched again on PET-MAD alone, about three times as hard and from another seed. In rev-vdW-DF2 its top was over 0.1 eV lower (about 14% of a typical barrier) in 24, and that much higher in 11. Only 10 of the lower ones were converged saddles that lead to the products, and those were at most 0.5 eV lower.", "As a test of the program alone, VASP made r²SCAN+rVV10 single points on the same structures for 1099 steps of smaller fragments without spin. Its barriers differed from our DFT code's by a mean 0.004 eV (0.6% of their mean size), and by at most 0.03."], "outcome": "The top is a saddle that was converged on DFT's forces, with a negative curvature along its mode. DFT relaxations from its two sides gave the structures before and after it. Those could stop at 0.05 eV/Å, so either may be a shelf and no true minimum.", "top_above_the_reactants_eV": {"rev-vdW-DF2": 0.81, "r²SCAN+rVV10": 0.88, "optB88-vdW": 0.9, "RPBE": 0.93, "range": "0.12 eV, 14% of their mean size (0.09 eV without RPBE)"}, "reaction_energy_eV": {"rev-vdW-DF2": -0.21, "r²SCAN+rVV10": -0.38, "optB88-vdW": -0.11, "RPBE": -0.08, "range": "0.30 eV, 154% of their mean size (0.27 eV without RPBE)", "signs": "agree"}, "rates": {"about": "By transition-state theory, at kT/h over the highest in free energy of the top and the two sides, with no tunnelling, diffusion or count of equivalent paths. Where two fragments meet, a constant is per site, and is to be multiplied by both coverages. The adsorbate's atoms vibrate harmonically on a rigid slab, with imaginary modes and those under 50 cm⁻¹ raised to that, which understates the entropy of what is loosely bound.", "°C": [200, 300, 400], "forward": {"rev-vdW-DF2_zero_point_change_to_the_top_eV": -0.17, "rev-vdW-DF2_prefactor_over_the_top_at_300_°C_per_s": "8.6e+12", "log10_rate_constant_per_s": {"rev-vdW-DF2": [6.0, 7.3, 8.2], "r²SCAN+rVV10": [5.3, 6.7, 7.7], "optB88-vdW": [5.1, 6.5, 7.5], "RPBE": [4.8, 6.3, 7.3], "range": [1.2, 1.0, 0.9], "range_without_RPBE": [0.9, 0.8, 0.7]}}, "backward": {"rev-vdW-DF2_zero_point_change_to_the_top_eV": -0.02, "rev-vdW-DF2_prefactor_over_the_top_at_300_°C_per_s": "1.2e+13", "log10_rate_constant_per_s": {"rev-vdW-DF2": [2.3, 4.3, 5.6], "r²SCAN+rVV10": [-0.1, 2.3, 3.9], "optB88-vdW": [2.5, 4.4, 5.7], "RPBE": [2.5, 4.4, 5.7], "range": [2.6, 2.1, 1.8], "range_without_RPBE": [2.6, 2.1, 1.8]}}}, "in_rev-vdW-DF2": {"apart": {"CH2N*": "C to 1 Co; N to 3 Co", "HCN*": "C to 3 Co; N to 3 Co", "H*": "H to 3 Co"}, "along_the_path": {"before": {"eV_against_the_top_on_the_structures_mesh": -0.73, "parting_C1–H2_Å": 1.1, "bonded": "C to 1 Co; N to 3 Co"}, "top": {"eV_against_the_top_on_the_structures_mesh": 0.0, "parting_C1–H2_Å": 1.55, "bonded": "C to 2 Co; H to 1 Co; N to 3 Co"}, "after": {"eV_against_the_top_on_the_structures_mesh": -0.83, "parting_C1–H2_Å": 2.73, "bonded": "C to 3 Co; H to 3 Co; N to 3 Co"}}, "at_the_top": {"bonds_to_the_slab_Å": {"C1–Co(s)": [1.97, 2.01], "H2–Co(s)": [1.54], "N4–Co(s)": [1.86, 1.94, 2.04]}, "own_bonds_Å": {"C1–H3": 1.1, "C1–N4": 1.35}, "bader_charge_e": -0.84, "bader_charges_e": {"C1": 0.21, "H2": -0.06, "H3": 0.09, "N4": -1.08}, "work_function_eV": {"clean": 5.21, "with_it": 4.87}, "d_band_centre_of_the_bonded_atoms_when_clean_eV": -1.39, "moment_of_the_cell_μB": {"clean": 106.89, "with_it": 105.1}, "largest_move_of_a_slab_atom_Å": 0.18, "wavenumbers_cm-1": "853i 170 284 336 423 483 560 823 1131 1166 1757 2991", "structure_Å": "C1 0.00 0.00 1.59; H2 1.52 0.28 1.57; H3 -0.08 -0.52 2.56; N4 -0.82 1.03 1.29; Co(s) 1.31 -0.27 0.14; Co(s) -1.17 -0.38 0.00; Co(s) 0.11 1.97 -0.02; Co(s) -2.32 1.82 0.16"}}, "run_times": ["a search for a fragment's poses with the learned potential PET-MAD (68 atoms): 226 s on 16 vCPUs (Intel Xeon).", "a search for a step's saddles with the learned potential PET-MAD (68 atoms): 575 s on 16 vCPUs (AMD EPYC).", "rev-vdW-DF2 search for a saddle and its ends in our DFT code, with the learned potential PET-MAD choosing the steps, 2 runs (68 atoms): 1,060 to 1,388 s each on 16 vCPUs (AMD EPYC, Intel Xeon).", "rev-vdW-DF2 relaxation of a slab in our DFT code (64 atoms): 82 s on 16 vCPUs (Intel Xeon).", "rev-vdW-DF2 single point on a slab in our DFT code, with a search for lower electronic states, 3 runs (64 to 68 atoms): 138 to 671 s each on 16 vCPUs (Intel Xeon).", "r²SCAN+rVV10 single point on a slab in our DFT code, with a search for lower electronic states, 2 runs (64 to 68 atoms): 241 to 938 s each on 16 vCPUs (AMD EPYC, Intel Xeon).", "optB88-vdW single point on a slab in our DFT code, with a search for lower electronic states, 2 runs (64 to 68 atoms): 159 to 277 s each on 16 vCPUs (Intel Xeon).", "RPBE single point on a slab in our DFT code, with a search for lower electronic states, 2 runs (64 to 68 atoms): 124 to 315 s each on 16 vCPUs (AMD EPYC, Intel Xeon).", "searches for saddles and their ends with a learned potential, and not DFT (68 atoms): 26 s on one shared H100.", "rev-vdW-DF2 force constants of an adsorbate by finite differences in our DFT code (68 atoms): 1,101 s on 16 vCPUs (Intel Xeon)."]}